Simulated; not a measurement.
{"series": "H₂ molecules in amorphous In–Ga–Zn oxides with Ga:Zn = 1:3", "what_changes": "In's share of the cations, and the rate of cooling where the members' names differ in it", "about": "These values are gathered from the members' own records, and the series may have further members that aren't given here. A pair of members is compared in the methods that have both. The methods disagree on it if two put it in opposite orders, each by more than any stated margin, and it's otherwise too close to tell if one is within that margin. Signs are counted likewise. A percentage is null where the mean size is within the margin. Agreement between methods doesn't show that they're right.", "quantities": [{"quantity": "the mean over sites of the formation energy at charge 0, where H₂ stays whole, in eV", "methods_and_checks": ["Plane-wave PAW DFT, in periodic amorphous cells of about 72 metal atoms that a learned potential quenched and r²SCAN relaxed. r²SCAN found the structures, and the hybrids are single points there. DD-PBE0 has 1/ε∞ of exact exchange, and HISS is a double range-separated hybrid. \"HSE06, relaxed\" is no single point, but has each structure converged again in HSE06. At each charge DFT relaxed starting structures about the site, and for a full shell that stayed there a learned potential proposed more. The lowest form at the site was taken, which needn't be the lowest in the cell. Where hops were searched, it then settled, step by step, into any lower minimum that it reaches with its electrons kept, either over less than 0.2 eV or, if that minimum is no hop away, by a way no higher than its lowest hop. Values are for the settled form unless they say otherwise. Only intact H₂ was searched, and a split pair may lie lower. Its turning is treated as a harmonic vibration, which is crude in a wide void. A formation energy has the Fermi level at the conduction edge, counts O from ½O₂ and H from ½H₂ at rest, and has Kumagai and Oba's correction for a charge's images. A level (q/q′) is the Fermi level at which those charges tie. Levels are counted from the same method's conduction edge in the perfect cell, with its atoms at rest, so a negative one is in the gap and a positive one in the band. A site that has no such form, as one that traps nothing, has no value. Two sites of a cell that give the same values, as where they lead to one form, count once. The methods share their sites, so they can agree on a difference that is only the sites' scatter, and the margin is only about one standard error of a difference. From each method's conduction edge, 29 levels lay on average 0.57 eV higher in r²SCAN than in the RPA with G₀W₀'s edge, and 0.40 higher in HSE06 (19 and 14% of G₀W₀'s gap). DD-PBE0's and HISS's differed from the RPA's by 2 and 5% of it (root mean squares), though their gaps are 17% wider. In a larger sample r²SCAN's offset from the RPA was about 60% greater in Ga₂O₃ than in In-rich films, and HSE06's 35% (from seven and eight levels), so both probably understate a fall in levels with Ga. Shallow forms may ionise in a larger cell, and are commonest in films with little Ga. We found no measured energy of H₂ in such a film, so that is unchecked. In crystalline ZnO, r²SCAN's harmonic H–H stretch was 1.4% under the one that measured lines imply."], "members": [{"member": "In:Ga:Zn = 2:1:3, cooled at 10 K/ps", "note": "Over 6 of 7 sites, with a standard error of about 0.06.", "r²SCAN": 0.23, "HSE06": 0.33, "DD-PBE0": 0.32, "HISS": 0.26, "HSE06, relaxed": 0.34}, {"member": "In:Ga:Zn = 5:1:3, cooled at 10 K/ps", "note": "Over 5 of 6 sites, with a standard error of about 0.07.", "r²SCAN": 0.21, "HSE06": 0.32, "DD-PBE0": 0.31, "HISS": 0.26, "HSE06, relaxed": 0.33}], "agreement": {"margin": 0.1, "all methods": {"on_each_member's_sign": {"agree": 2, "disagree": 0}, "on_each_pair's_order": {"agree": 0, "disagree": 0, "too_close_to_tell": 1}}, "HSE06 against r²SCAN": {"on_each_member's_sign": {"agree": 2, "disagree": 0}, "on_each_pair's_order": {"agree": 0, "disagree": 0, "too_close_to_tell": 1}, "mean_difference": 0.105, "mean_absolute_difference_as_percent_of_the_mean_size": 47.7, "mean_absolute_difference_in_changes_between_members_as_percent_of_their_mean_size": null}, "DD-PBE0 against r²SCAN": {"on_each_member's_sign": {"agree": 2, "disagree": 0}, "on_each_pair's_order": {"agree": 0, "disagree": 0, "too_close_to_tell": 1}, "mean_difference": 0.095, "mean_absolute_difference_as_percent_of_the_mean_size": 43.2, "mean_absolute_difference_in_changes_between_members_as_percent_of_their_mean_size": null}, "HISS against r²SCAN": {"on_each_member's_sign": {"agree": 2, "disagree": 0}, "on_each_pair's_order": {"agree": 0, "disagree": 0, "too_close_to_tell": 1}, "mean_difference": 0.04, "mean_absolute_difference_as_percent_of_the_mean_size": 18.2, "mean_absolute_difference_in_changes_between_members_as_percent_of_their_mean_size": null}, "HSE06, relaxed against r²SCAN": {"on_each_member's_sign": {"agree": 2, "disagree": 0}, "on_each_pair's_order": {"agree": 0, "disagree": 0, "too_close_to_tell": 1}, "mean_difference": 0.115, "mean_absolute_difference_as_percent_of_the_mean_size": 52.3, "mean_absolute_difference_in_changes_between_members_as_percent_of_their_mean_size": null}}}, {"quantity": "the mean over sites of the barrier of the lowest hop found at charge 0 (from H₂ to one H on metal and a hydroxyl), in eV", "methods_and_checks": ["Plane-wave PAW DFT, in periodic amorphous cells of about 72 metal atoms that a learned potential quenched and r²SCAN relaxed. r²SCAN found the structures, and the hybrids are single points there. DD-PBE0 has 1/ε∞ of exact exchange, and HISS is a double range-separated hybrid. \"HSE06, relaxed\" is no single point, but has each structure converged again in HSE06. At each charge DFT relaxed starting structures about the site, and for a full shell that stayed there a learned potential proposed more. The lowest form at the site was taken, which needn't be the lowest in the cell. Where hops were searched, it then settled, step by step, into any lower minimum that it reaches with its electrons kept, either over less than 0.2 eV or, if that minimum is no hop away, by a way no higher than its lowest hop. Values are for the settled form unless they say otherwise. Only intact H₂ was searched, and a split pair may lie lower. Its turning is treated as a harmonic vibration, which is crude in a wide void. A hop moves an O or H by over 1.5 Å to another site, or changes what an H is bonded to. It keeps any trapped electrons at every minimum and saddle on its way, and in r²SCAN has a barrier back of at least 0.15 eV. Its barrier is r²SCAN's highest saddle over the start, with no zero-point energy or correction for images. Where it has several, those within 0.1 eV of that one were tested too, and some lower ones, as where its prefactor is large. Its rate adds the waiting time over any of them that lengthens the wait by a quarter or more in some method. An untested one may still be the slowest. A rate is along that one way, and counts no time in any minimum but the start. A hop's end may fall further. A single hop may be undone, so these aren't the activation energies of diffusion. A hop is a site's lowest of its sort in r²SCAN, even where the defect would sooner ionise. A site has no value where none of that sort was converged, and may have none where its search suggests a lower one, so those that have one needn't be typical. Nor has it one in a method in which the hop is shallow, with a filled level at its start or a counted saddle over the conduction edge or within 0.3 eV of it. Two sites of a cell that give the same values, as where they lead to one form, count once. The methods share their sites, so they can agree on a difference that is only the sites' scatter, and the margin is only about one standard error of a difference. Against the RPA at the same structures, 36 barriers of defects with H were on average 12% lower in r²SCAN, and 7 to 8% in HSE06 and DD-PBE0, while HISS's scattered by 12%. For 24 of bare vacancies, the root mean square difference was 5% in HSE06 and DD-PBE0, 10% in r²SCAN and 14% in HISS. Converged again in cells eight times as large, in r²SCAN at the lower cutoff, 61 barriers moved by 0.10 eV (root mean square; 12% of their mean), and most where the defect rearranges the film widely. Nine more had saddles whose filled level lay over r²SCAN's conduction edge or within 0.3 eV of it, and at least four of those ionised. Even with their electrons kept at the defect, the nine fell by 25% on average (17% in HSE06 at those structures), and two by over 75%. We found no measured barrier or rate that is known to be this defect's, so these values are unchecked. Models of films' anneals and transistors' drift that were built on like calculations have missed their tests against measurements."], "members": [{"member": "In:Ga:Zn = 2:1:3, cooled at 10 K/ps", "note": "Over 6 of 7 sites, with a standard error of about 0.07.", "r²SCAN": 0.51, "HSE06": 0.5, "DD-PBE0": 0.51, "HISS": 0.56, "HSE06, relaxed": 0.51}, {"member": "In:Ga:Zn = 5:1:3, cooled at 10 K/ps", "note": "Over 5 of 6 sites, with a standard error of about 0.08.", "r²SCAN": 0.42, "HSE06": 0.43, "DD-PBE0": 0.44, "HISS": 0.55, "HSE06, relaxed": 0.43}], "agreement": {"margin": 0.11, "all methods": {"on_each_member's_sign": {"agree": 2, "disagree": 0}, "on_each_pair's_order": {"agree": 0, "disagree": 0, "too_close_to_tell": 1}}, "HSE06 against r²SCAN": {"on_each_member's_sign": {"agree": 2, "disagree": 0}, "on_each_pair's_order": {"agree": 0, "disagree": 0, "too_close_to_tell": 1}, "mean_difference": 0.0, "mean_absolute_difference_as_percent_of_the_mean_size": 2.2, "mean_absolute_difference_in_changes_between_members_as_percent_of_their_mean_size": null}, "DD-PBE0 against r²SCAN": {"on_each_member's_sign": {"agree": 2, "disagree": 0}, "on_each_pair's_order": {"agree": 0, "disagree": 0, "too_close_to_tell": 1}, "mean_difference": 0.01, "mean_absolute_difference_as_percent_of_the_mean_size": 2.2, "mean_absolute_difference_in_changes_between_members_as_percent_of_their_mean_size": null}, "HISS against r²SCAN": {"on_each_member's_sign": {"agree": 2, "disagree": 0}, "on_each_pair's_order": {"agree": 0, "disagree": 0, "too_close_to_tell": 1}, "mean_difference": 0.09, "mean_absolute_difference_as_percent_of_the_mean_size": 19.4, "mean_absolute_difference_in_changes_between_members_as_percent_of_their_mean_size": null}, "HSE06, relaxed against r²SCAN": {"on_each_member's_sign": {"agree": 2, "disagree": 0}, "on_each_pair's_order": {"agree": 0, "disagree": 0, "too_close_to_tell": 1}, "mean_difference": 0.005, "mean_absolute_difference_as_percent_of_the_mean_size": 1.1, "mean_absolute_difference_in_changes_between_members_as_percent_of_their_mean_size": null}}}, {"quantity": "the mean over sites of log10 of the rate per second of the lowest hop found at charge 0 (from H₂ to one H on metal and a hydroxyl), at 400 °C", "methods_and_checks": ["Plane-wave PAW DFT, in periodic amorphous cells of about 72 metal atoms that a learned potential quenched and r²SCAN relaxed. r²SCAN found the structures, and the hybrids are single points there. DD-PBE0 has 1/ε∞ of exact exchange, and HISS is a double range-separated hybrid. \"HSE06, relaxed\" is no single point, but has each structure converged again in HSE06. At each charge DFT relaxed starting structures about the site, and for a full shell that stayed there a learned potential proposed more. The lowest form at the site was taken, which needn't be the lowest in the cell. Where hops were searched, it then settled, step by step, into any lower minimum that it reaches with its electrons kept, either over less than 0.2 eV or, if that minimum is no hop away, by a way no higher than its lowest hop. Values are for the settled form unless they say otherwise. Only intact H₂ was searched, and a split pair may lie lower. Its turning is treated as a harmonic vibration, which is crude in a wide void. A hop moves an O or H by over 1.5 Å to another site, or changes what an H is bonded to. It keeps any trapped electrons at every minimum and saddle on its way, and in r²SCAN has a barrier back of at least 0.15 eV. Its barrier is r²SCAN's highest saddle over the start, with no zero-point energy or correction for images. Where it has several, those within 0.1 eV of that one were tested too, and some lower ones, as where its prefactor is large. Its rate adds the waiting time over any of them that lengthens the wait by a quarter or more in some method. An untested one may still be the slowest. A rate is along that one way, and counts no time in any minimum but the start. A hop's end may fall further. A single hop may be undone, so these aren't the activation energies of diffusion. A hop is a site's lowest of its sort in r²SCAN, even where the defect would sooner ionise. A site has no value where none of that sort was converged, and may have none where its search suggests a lower one, so those that have one needn't be typical. Nor has it one in a method in which the hop is shallow, with a filled level at its start or a counted saddle over the conduction edge or within 0.3 eV of it. Rates are from harmonic transition-state theory with quantum modes and no thermal expansion, times Skodje and Truhlar's tunnelling factor for a parabolic barrier. A prefactor is one saddle's rate divided by exp(−barrier/kT), so it includes the zero-point energy, which the barrier leaves out. Every method's rate has r²SCAN's prefactor, in which any other mode within 15 cm⁻¹ of zero counts as 15. Two sites of a cell that give the same values, as where they lead to one form, count once. The methods share their sites, so they can agree on a difference that is only the sites' scatter, and the margin is only about one standard error of a difference. Against the RPA at the same structures, 36 barriers of defects with H were on average 12% lower in r²SCAN, and 7 to 8% in HSE06 and DD-PBE0, while HISS's scattered by 12%. For 24 of bare vacancies, the root mean square difference was 5% in HSE06 and DD-PBE0, 10% in r²SCAN and 14% in HISS. Converged again in cells eight times as large, in r²SCAN at the lower cutoff, 61 barriers moved by 0.10 eV (root mean square; 12% of their mean), and most where the defect rearranges the film widely. Nine more had saddles whose filled level lay over r²SCAN's conduction edge or within 0.3 eV of it, and at least four of those ionised. Even with their electrons kept at the defect, the nine fell by 25% on average (17% in HSE06 at those structures), and two by over 75%. We found no measured barrier or rate that is known to be this defect's, so these values are unchecked. Models of films' anneals and transistors' drift that were built on like calculations have missed their tests against measurements."], "members": [{"member": "In:Ga:Zn = 2:1:3, cooled at 10 K/ps", "note": "Over 6 of 7 sites, with a standard error of about 0.56.", "r²SCAN": 8.9, "HSE06": 9.0, "DD-PBE0": 8.9, "HISS": 8.5, "HSE06, relaxed": 8.9}, {"member": "In:Ga:Zn = 5:1:3, cooled at 10 K/ps", "note": "Over 5 of 6 sites, with a standard error of about 0.53.", "r²SCAN": 9.6, "HSE06": 9.5, "DD-PBE0": 9.4, "HISS": 8.6, "HSE06, relaxed": 9.5}], "agreement": {"margin": 0.79, "all methods": {"on_each_member's_sign": {"agree": 2, "disagree": 0}, "on_each_pair's_order": {"agree": 0, "disagree": 0, "too_close_to_tell": 1}}, "HSE06 against r²SCAN": {"on_each_member's_sign": {"agree": 2, "disagree": 0}, "on_each_pair's_order": {"agree": 0, "disagree": 0, "too_close_to_tell": 1}, "mean_difference": 0.0, "mean_absolute_difference_as_percent_of_the_mean_size": 1.1, "mean_absolute_difference_in_changes_between_members_as_percent_of_their_mean_size": null}, "DD-PBE0 against r²SCAN": {"on_each_member's_sign": {"agree": 2, "disagree": 0}, "on_each_pair's_order": {"agree": 0, "disagree": 0, "too_close_to_tell": 1}, "mean_difference": -0.1, "mean_absolute_difference_as_percent_of_the_mean_size": 1.1, "mean_absolute_difference_in_changes_between_members_as_percent_of_their_mean_size": null}, "HISS against r²SCAN": {"on_each_member's_sign": {"agree": 2, "disagree": 0}, "on_each_pair's_order": {"agree": 0, "disagree": 0, "too_close_to_tell": 1}, "mean_difference": -0.7, "mean_absolute_difference_as_percent_of_the_mean_size": 7.6, "mean_absolute_difference_in_changes_between_members_as_percent_of_their_mean_size": null}, "HSE06, relaxed against r²SCAN": {"on_each_member's_sign": {"agree": 2, "disagree": 0}, "on_each_pair's_order": {"agree": 0, "disagree": 0, "too_close_to_tell": 1}, "mean_difference": -0.05, "mean_absolute_difference_as_percent_of_the_mean_size": 0.5, "mean_absolute_difference_in_changes_between_members_as_percent_of_their_mean_size": null}}}, {"quantity": "the mean over sites of the barrier of the lowest hop found at charge 0 (H₂ moves to another place), in eV", "methods_and_checks": ["Plane-wave PAW DFT, in periodic amorphous cells of about 72 metal atoms that a learned potential quenched and r²SCAN relaxed. r²SCAN found the structures, and the hybrids are single points there. DD-PBE0 has 1/ε∞ of exact exchange, and HISS is a double range-separated hybrid. \"HSE06, relaxed\" is no single point, but has each structure converged again in HSE06. At each charge DFT relaxed starting structures about the site, and for a full shell that stayed there a learned potential proposed more. The lowest form at the site was taken, which needn't be the lowest in the cell. Where hops were searched, it then settled, step by step, into any lower minimum that it reaches with its electrons kept, either over less than 0.2 eV or, if that minimum is no hop away, by a way no higher than its lowest hop. Values are for the settled form unless they say otherwise. Only intact H₂ was searched, and a split pair may lie lower. Its turning is treated as a harmonic vibration, which is crude in a wide void. A hop moves an O or H by over 1.5 Å to another site, or changes what an H is bonded to. It keeps any trapped electrons at every minimum and saddle on its way, and in r²SCAN has a barrier back of at least 0.15 eV. Its barrier is r²SCAN's highest saddle over the start, with no zero-point energy or correction for images. Where it has several, those within 0.1 eV of that one were tested too, and some lower ones, as where its prefactor is large. Its rate adds the waiting time over any of them that lengthens the wait by a quarter or more in some method. An untested one may still be the slowest. A rate is along that one way, and counts no time in any minimum but the start. A hop's end may fall further. A single hop may be undone, so these aren't the activation energies of diffusion. A hop is a site's lowest of its sort in r²SCAN, even where the defect would sooner ionise. A site has no value where none of that sort was converged, and may have none where its search suggests a lower one, so those that have one needn't be typical. Nor has it one in a method in which the hop is shallow, with a filled level at its start or a counted saddle over the conduction edge or within 0.3 eV of it. Two sites of a cell that give the same values, as where they lead to one form, count once. The methods share their sites, so they can agree on a difference that is only the sites' scatter, and the margin is only about one standard error of a difference. Against the RPA at the same structures, 36 barriers of defects with H were on average 12% lower in r²SCAN, and 7 to 8% in HSE06 and DD-PBE0, while HISS's scattered by 12%. For 24 of bare vacancies, the root mean square difference was 5% in HSE06 and DD-PBE0, 10% in r²SCAN and 14% in HISS. Converged again in cells eight times as large, in r²SCAN at the lower cutoff, 61 barriers moved by 0.10 eV (root mean square; 12% of their mean), and most where the defect rearranges the film widely. Nine more had saddles whose filled level lay over r²SCAN's conduction edge or within 0.3 eV of it, and at least four of those ionised. Even with their electrons kept at the defect, the nine fell by 25% on average (17% in HSE06 at those structures), and two by over 75%. We found no measured barrier or rate that is known to be this defect's, so these values are unchecked. Models of films' anneals and transistors' drift that were built on like calculations have missed their tests against measurements."], "members": [{"member": "In:Ga:Zn = 2:1:3, cooled at 10 K/ps", "note": "Over 6 of 7 sites, with a standard error of about 0.15.", "r²SCAN": 1.03, "HSE06": 1.03, "DD-PBE0": 1.03, "HISS": 1.04, "HSE06, relaxed": 1.03}, {"member": "In:Ga:Zn = 5:1:3, cooled at 10 K/ps", "note": "Over 4 of 6 sites, with a standard error of about 0.32.", "r²SCAN": 1.09, "HSE06": 1.07, "DD-PBE0": 1.07, "HISS": 1.09, "HSE06, relaxed": 1.06}], "agreement": {"margin": 0.46, "all methods": {"on_each_member's_sign": {"agree": 2, "disagree": 0}, "on_each_pair's_order": {"agree": 0, "disagree": 0, "too_close_to_tell": 1}}, "HSE06 against r²SCAN": {"on_each_member's_sign": {"agree": 2, "disagree": 0}, "on_each_pair's_order": {"agree": 0, "disagree": 0, "too_close_to_tell": 1}, "mean_difference": -0.01, "mean_absolute_difference_as_percent_of_the_mean_size": 0.9, "mean_absolute_difference_in_changes_between_members_as_percent_of_their_mean_size": null}, "DD-PBE0 against r²SCAN": {"on_each_member's_sign": {"agree": 2, "disagree": 0}, "on_each_pair's_order": {"agree": 0, "disagree": 0, "too_close_to_tell": 1}, "mean_difference": -0.01, "mean_absolute_difference_as_percent_of_the_mean_size": 0.9, "mean_absolute_difference_in_changes_between_members_as_percent_of_their_mean_size": null}, "HISS against r²SCAN": {"on_each_member's_sign": {"agree": 2, "disagree": 0}, "on_each_pair's_order": {"agree": 0, "disagree": 0, "too_close_to_tell": 1}, "mean_difference": 0.005, "mean_absolute_difference_as_percent_of_the_mean_size": 0.5, "mean_absolute_difference_in_changes_between_members_as_percent_of_their_mean_size": null}, "HSE06, relaxed against r²SCAN": {"on_each_member's_sign": {"agree": 2, "disagree": 0}, "on_each_pair's_order": {"agree": 0, "disagree": 0, "too_close_to_tell": 1}, "mean_difference": -0.015, "mean_absolute_difference_as_percent_of_the_mean_size": 1.4, "mean_absolute_difference_in_changes_between_members_as_percent_of_their_mean_size": null}}}, {"quantity": "the mean over sites of log10 of the rate per second of the lowest hop found at charge 0 (H₂ moves to another place), at 400 °C", "methods_and_checks": ["Plane-wave PAW DFT, in periodic amorphous cells of about 72 metal atoms that a learned potential quenched and r²SCAN relaxed. r²SCAN found the structures, and the hybrids are single points there. DD-PBE0 has 1/ε∞ of exact exchange, and HISS is a double range-separated hybrid. \"HSE06, relaxed\" is no single point, but has each structure converged again in HSE06. At each charge DFT relaxed starting structures about the site, and for a full shell that stayed there a learned potential proposed more. The lowest form at the site was taken, which needn't be the lowest in the cell. Where hops were searched, it then settled, step by step, into any lower minimum that it reaches with its electrons kept, either over less than 0.2 eV or, if that minimum is no hop away, by a way no higher than its lowest hop. Values are for the settled form unless they say otherwise. Only intact H₂ was searched, and a split pair may lie lower. Its turning is treated as a harmonic vibration, which is crude in a wide void. A hop moves an O or H by over 1.5 Å to another site, or changes what an H is bonded to. It keeps any trapped electrons at every minimum and saddle on its way, and in r²SCAN has a barrier back of at least 0.15 eV. Its barrier is r²SCAN's highest saddle over the start, with no zero-point energy or correction for images. Where it has several, those within 0.1 eV of that one were tested too, and some lower ones, as where its prefactor is large. Its rate adds the waiting time over any of them that lengthens the wait by a quarter or more in some method. An untested one may still be the slowest. A rate is along that one way, and counts no time in any minimum but the start. A hop's end may fall further. A single hop may be undone, so these aren't the activation energies of diffusion. A hop is a site's lowest of its sort in r²SCAN, even where the defect would sooner ionise. A site has no value where none of that sort was converged, and may have none where its search suggests a lower one, so those that have one needn't be typical. Nor has it one in a method in which the hop is shallow, with a filled level at its start or a counted saddle over the conduction edge or within 0.3 eV of it. Rates are from harmonic transition-state theory with quantum modes and no thermal expansion, times Skodje and Truhlar's tunnelling factor for a parabolic barrier. A prefactor is one saddle's rate divided by exp(−barrier/kT), so it includes the zero-point energy, which the barrier leaves out. Every method's rate has r²SCAN's prefactor, in which any other mode within 15 cm⁻¹ of zero counts as 15. Two sites of a cell that give the same values, as where they lead to one form, count once. The methods share their sites, so they can agree on a difference that is only the sites' scatter, and the margin is only about one standard error of a difference. Against the RPA at the same structures, 36 barriers of defects with H were on average 12% lower in r²SCAN, and 7 to 8% in HSE06 and DD-PBE0, while HISS's scattered by 12%. For 24 of bare vacancies, the root mean square difference was 5% in HSE06 and DD-PBE0, 10% in r²SCAN and 14% in HISS. Converged again in cells eight times as large, in r²SCAN at the lower cutoff, 61 barriers moved by 0.10 eV (root mean square; 12% of their mean), and most where the defect rearranges the film widely. Nine more had saddles whose filled level lay over r²SCAN's conduction edge or within 0.3 eV of it, and at least four of those ionised. Even with their electrons kept at the defect, the nine fell by 25% on average (17% in HSE06 at those structures), and two by over 75%. We found no measured barrier or rate that is known to be this defect's, so these values are unchecked. Models of films' anneals and transistors' drift that were built on like calculations have missed their tests against measurements."], "members": [{"member": "In:Ga:Zn = 2:1:3, cooled at 10 K/ps", "note": "Over 6 of 7 sites, with a standard error of about 1.27.", "r²SCAN": 4.5, "HSE06": 4.6, "DD-PBE0": 4.6, "HISS": 4.5, "HSE06, relaxed": 4.6}, {"member": "In:Ga:Zn = 5:1:3, cooled at 10 K/ps", "note": "Over 4 of 6 sites, with a standard error of about 2.76.", "r²SCAN": 4.0, "HSE06": 4.1, "DD-PBE0": 4.1, "HISS": 4.0, "HSE06, relaxed": 4.2}], "agreement": {"margin": 3.9, "all methods": {"on_each_member's_sign": {"agree": 2, "disagree": 0}, "on_each_pair's_order": {"agree": 0, "disagree": 0, "too_close_to_tell": 1}}, "HSE06 against r²SCAN": {"on_each_member's_sign": {"agree": 2, "disagree": 0}, "on_each_pair's_order": {"agree": 0, "disagree": 0, "too_close_to_tell": 1}, "mean_difference": 0.1, "mean_absolute_difference_as_percent_of_the_mean_size": 2.4, "mean_absolute_difference_in_changes_between_members_as_percent_of_their_mean_size": null}, "DD-PBE0 against r²SCAN": {"on_each_member's_sign": {"agree": 2, "disagree": 0}, "on_each_pair's_order": {"agree": 0, "disagree": 0, "too_close_to_tell": 1}, "mean_difference": 0.1, "mean_absolute_difference_as_percent_of_the_mean_size": 2.4, "mean_absolute_difference_in_changes_between_members_as_percent_of_their_mean_size": null}, "HISS against r²SCAN": {"on_each_member's_sign": {"agree": 2, "disagree": 0}, "on_each_pair's_order": {"agree": 0, "disagree": 0, "too_close_to_tell": 1}, "mean_difference": 0.0, "mean_absolute_difference_as_percent_of_the_mean_size": 0.0, "mean_absolute_difference_in_changes_between_members_as_percent_of_their_mean_size": null}, "HSE06, relaxed against r²SCAN": {"on_each_member's_sign": {"agree": 2, "disagree": 0}, "on_each_pair's_order": {"agree": 0, "disagree": 0, "too_close_to_tell": 1}, "mean_difference": 0.15, "mean_absolute_difference_as_percent_of_the_mean_size": 3.5, "mean_absolute_difference_in_changes_between_members_as_percent_of_their_mean_size": null}}}]}